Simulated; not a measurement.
{"subject": "Segregation of S in place of Al to the coincidence interface of RuAl(110) with Ti-terminated TiN(111)", "series": ["Guests in place of Al at the coincidence interface of RuAl(110) with Ti-terminated TiN(111), in which the guest changes", "S in place of Al at the interfaces of RuAl (CsCl type), in which the other material or the faces that meet changes"], "method": "Plane-wave PAW r²SCAN, at a cutoff of 510 eV, with no spin–orbit coupling, zero-point energy or entropy. The periodic cell has 303 sites and one guest for every 1.64 nm² of the interface, 8.9 Å from its images. Its size is fixed, and its second interface, whose atoms are held, is 12.9 Å away across the RuAl. The learned potential PET-MAD proposed forms at the interface from 98 starts. r²SCAN relaxed 8 of those forms, mostly the likeliest to be lowest. The perfect crystal, in a cell of 128 sites, was searched likewise. Throughout, the perfect crystal included, the guest replaces one Al atom. It may prefer another sort of site, which isn't compared here. A guest beside a vacancy wasn't tried, and a large one may lie lower there. Nor was it tried on the sites of the TiN or inside that, where it may lie lower. Relaxations ran to 0.015 eV/Å, looser than the program's default, on 3 k-points with a Gaussian smearing of 0.25 eV. Each energy is a single point on 17 k-points, at a smearing of 0.15 eV, with a search for lower electronic states, extrapolated to no smearing. In those the program solves a few k-points and interpolates to the rest, which isn't its default, and the search's trials take a coarser mesh. The other cells' meshes are about as dense. The other methods are such single points on r²SCAN's lowest structures, scaled to their own volume of RuAl: PBEsol (480 eV, lengths × 0.9975) and RPBE (480 eV, lengths × 1.0131). Neighbours are an element's atoms up to 1.25 times as far as its nearest. A segregation energy is a form's energy less that of the guest's lowest form in the perfect crystal, so a negative one means that the interface binds it. Whether the guest would dissolve or precipitate isn't tested.", "known_errors": "In our tests on 6 cases at interfaces, twice the area moved the lowest segregation energy by 0.04 eV on average (8% of the mean size, and at most 0.11 eV), and the change in the work of separation by 0.07 eV on average (8% of the mean size, and at most 0.18 eV). Harder searches on other potentials found a form over 0.05 eV lower, in the bulk or at the interface, in none of 20 random cases, and on the faces in 4 of 20. None of those tests had a compound wire or SiO2. ", "lab_check": "Too few measurements could be compared to pass or fail our segregation energies at interfaces. Against the only one, a loosely measured enthalpy at Al's interface with Al₂O₃, r²SCAN bound the guest too weakly, by 57% of the measured size.", "clean_interface": {"method": "r²SCAN", "surface_cells_of_wire_and_partner": [13, 21], "angle_between_their_shortest_lattice_vectors_deg": 11.3, "wire_strain_percent": 0, "partner_principal_strains_percent": [1.7, -1.2], "wire_thickness_A": 12.9, "partner_thickness_A": 9.5, "wire_atoms_in_a_full_layer": 26, "wire_atoms_added_at_the_interface": 0, "wires_outer_layers": [{"atoms": 26, "spacing_from_the_partners_first_layer_A": 2.29}], "pairs_across_the_interface": {"Al-N": {"shortest_A": 3.57}, "Al-Ti": {"shortest_A": 2.63, "within_3.37_A": {"pairs_per_nm2": 20.8, "mean_A": 2.97}}, "Ru-N": {"shortest_A": 3.34}, "Ru-Ti": {"shortest_A": 2.37, "within_3.67_A": {"pairs_per_nm2": 28.1, "mean_A": 2.94}}}, "work_of_separation_J_m2": 4.7, "work_of_parting_one_layer_within_the_wire_J_m2": 4.18, "found_by": "learned potentials' searches over translations and the number of the wire's formula units, with the lowest forms relaxed in r²SCAN. The orientation and termination were chosen, and the interface was kept sharp."}, "in_the_perfect_crystal": [{"form": "in place of Al", "r²SCAN": {"site_without_the_guest": {"neighbours": "8 Ru at a mean 2.58 Å and 6 Al at a mean 2.98 Å", "Voronoi_volume_A3": 13.3}, "guest_to_neighbours_A": {"Ru": [2.46, 2.46, 2.46, 2.47, 2.47, 2.47, 2.47, 2.47], "Al": [3.1, 3.1, 3.1, 3.1, 3.1, 3.1]}, "guest_Voronoi_volume_A3": 12.2, "largest_move_of_the_host_A": 0.12, "guest_Bader_charge_e": -0.6, "guest_Hirshfeld_moment_muB": 0.0}, "PBEsol": {"guest_Hirshfeld_moment_muB": 0.0}, "RPBE": {"guest_Hirshfeld_moment_muB": 0.0}}], "at_the_interface": [{"form": "in place of Al, 1.5 Å from the plane", "such_places_per_nm2": 0.61, "r²SCAN": {"site_without_the_guest": {"neighbours": "6 Ru at a mean 2.52 Å, 1 Ti at a mean 2.63 Å and 4 Al at a mean 2.87 Å", "Voronoi_volume_A3": 13.4}, "guest_to_neighbours_A": {"Ru": [2.29, 2.3, 2.44, 2.47, 2.5, 2.53], "Ti": [2.39], "Al": [2.93, 2.95, 3.01, 3.04]}, "guest_Voronoi_volume_A3": 12.2, "largest_move_of_the_host_A": 0.2, "guest_Bader_charge_e": -0.79, "guest_Hirshfeld_moment_muB": 0.0, "segregation_energy_eV": -1.19}, "PBEsol": {"guest_Hirshfeld_moment_muB": 0.0}, "RPBE": {"guest_Hirshfeld_moment_muB": 0.0}}, {"form": "in place of Al, 1.4 Å from the plane", "such_places_per_nm2": 0.61, "r²SCAN": {"site_without_the_guest": {"neighbours": "6 Ru at a mean 2.54 Å, 2 Ti at a mean 3.00 Å and 4 Al at a mean 2.92 Å", "Voronoi_volume_A3": 14.1}, "guest_off_that_site_A": 0.4, "guest_to_neighbours_A": {"Ru": [2.26, 2.34, 2.34, 2.37, 2.41], "Ti": [2.48], "Al": [2.81, 3.03, 3.04, 3.14]}, "guest_Voronoi_volume_A3": 12.7, "largest_move_of_the_host_A": 0.33, "guest_Bader_charge_e": -0.77, "guest_Hirshfeld_moment_muB": 0.0, "segregation_energy_eV": -0.86}}, {"form": "in place of Al, 1.4 Å from the plane", "such_places_per_nm2": 0.61, "r²SCAN": {"site_without_the_guest": {"neighbours": "6 Ru at a mean 2.55 Å, 2 Ti at a mean 3.00 Å and 4 Al at a mean 2.90 Å", "Voronoi_volume_A3": 14.2}, "guest_off_that_site_A": 0.42, "guest_to_neighbours_A": {"Ru": [2.26, 2.34, 2.35, 2.37, 2.45], "Ti": [2.46], "Al": [2.8, 2.98, 3.07, 3.11]}, "guest_Voronoi_volume_A3": 12.6, "largest_move_of_the_host_A": 0.35, "guest_Bader_charge_e": -0.78, "guest_Hirshfeld_moment_muB": 0.0, "segregation_energy_eV": -0.84}}, {"form": "in place of Al, 1.3 Å from the plane", "such_places_per_nm2": 0.61, "r²SCAN": {"site_without_the_guest": {"neighbours": "6 Ru at a mean 2.58 Å, 3 Ti at a mean 3.04 Å and 4 Al at a mean 2.93 Å", "Voronoi_volume_A3": 14.3}, "guest_off_that_site_A": 0.35, "guest_to_neighbours_A": {"Ru": [2.3, 2.34, 2.35, 2.36, 2.4], "Ti": [2.6], "Al": [2.78, 2.88, 3.18, 3.23]}, "guest_Voronoi_volume_A3": 13.0, "largest_move_of_the_host_A": 0.25, "guest_Bader_charge_e": -0.78, "guest_Hirshfeld_moment_muB": 0.0, "segregation_energy_eV": -0.47}}, {"form": "in place of Al, 1.2 Å from the plane", "such_places_per_nm2": 0.61, "r²SCAN": {"site_without_the_guest": {"neighbours": "6 Ru at a mean 2.57 Å, 3 Ti at a mean 3.00 Å and 4 Al at a mean 2.96 Å", "Voronoi_volume_A3": 14.4}, "guest_to_neighbours_A": {"Ru": [2.28, 2.34, 2.35, 2.35, 2.37], "Ti": [2.78, 3.18, 3.39], "Al": [2.82, 3.01, 3.07, 3.21]}, "guest_Voronoi_volume_A3": 13.2, "largest_move_of_the_host_A": 0.34, "guest_Bader_charge_e": -0.72, "guest_Hirshfeld_moment_muB": 0.0, "segregation_energy_eV": -0.44}}, {"form": "in place of Al, 1.2 Å from the plane", "such_places_per_nm2": 0.61, "r²SCAN": {"site_without_the_guest": {"neighbours": "6 Ru at a mean 2.56 Å, 3 Ti at a mean 2.96 Å and 4 Al at a mean 2.98 Å", "Voronoi_volume_A3": 14.2}, "guest_to_neighbours_A": {"Ru": [2.3, 2.34, 2.34, 2.36, 2.38], "Al": [2.82, 3.0, 3.14, 3.25], "Ti": [2.87, 3.07, 3.2]}, "guest_Voronoi_volume_A3": 13.0, "largest_move_of_the_host_A": 0.29, "guest_Bader_charge_e": -0.74, "guest_Hirshfeld_moment_muB": 0.0, "segregation_energy_eV": -0.41}}, {"form": "in place of Al, 1.2 Å from the plane (the roomiest site)", "such_places_per_nm2": 0.61, "r²SCAN": {"site_without_the_guest": {"neighbours": "6 Ru at a mean 2.58 Å, 3 Ti at a mean 2.98 Å and 4 Al at a mean 2.98 Å", "Voronoi_volume_A3": 14.5}, "guest_off_that_site_A": 0.36, "guest_to_neighbours_A": {"Ru": [2.27, 2.34, 2.36, 2.36, 2.4], "Ti": [2.7, 3.25], "Al": [2.81, 3.01, 3.09, 3.25]}, "guest_Voronoi_volume_A3": 13.3, "largest_move_of_the_host_A": 0.45, "guest_Bader_charge_e": -0.74, "guest_Hirshfeld_moment_muB": 0.0, "segregation_energy_eV": -0.37}}, {"form": "in place of Al, 3.4 Å from the plane (the tightest site)", "such_places_per_nm2": 0.61, "r²SCAN": {"site_without_the_guest": {"neighbours": "8 Ru at a mean 2.60 Å and 6 Al at a mean 2.95 Å", "Voronoi_volume_A3": 13.3}, "guest_off_that_site_A": 0.31, "guest_to_neighbours_A": {"Ru": [2.28, 2.29, 2.4, 2.43, 2.45, 2.55, 2.8], "Al": [2.87, 2.92, 3.02, 3.13, 3.15, 3.27]}, "guest_Voronoi_volume_A3": 12.6, "largest_move_of_the_host_A": 0.18, "guest_Bader_charge_e": -0.59, "guest_Hirshfeld_moment_muB": 0.0, "segregation_energy_eV": 0.28}}], "lowest_form": {"segregation_energy_eV": {"r²SCAN": -1.19, "PBEsol": -1.14, "RPBE": -1.16}, "agreement": "The methods agree on the sign. In r²SCAN, PBEsol and RPBE the interface binds the guest. They span 0.05 eV, or 4% of the largest."}, "cohesion": {"method": "The cell is parted between its two materials by 13 Å of vacuum, with a dipole correction, and relaxed. The change in the work of separation is the guest's energy on the faces less that in its lowest form at the interface (Rice and Wang's measure), so a positive one strengthens it and a negative one embrittles it. This is ideal brittle parting, with no plasticity, and it matters only as far as the guest gathers there. r²SCAN relaxed 2 of the potential's forms on the faces. The two materials stay joined at the cell's second interface.", "lab_check": "This sort missed its lab check, of the sign of a guest's effect on adhesion. With the guest in the lowest form that counted on either face, r²SCAN (in some cases r²SCAN+rVV10) had the right sign in 12 of 13 cases where it lowers a measured adhesion, and in 6 of 11 where it raises one (3 of 11 before we found values on oxides' faces unsound, and stopped counting them). With the guest kept on the wire's face those were 9 of 13 and 9 of 11. Most of the measurements are loose, and a bare face can be far more reactive than a real one.", "doubts": ["Some of these results are doubtful; see the notes after them."], "with_the_guest_on_the_face_of_the_wire": {"form": "in place of Al, 0.2 Å beneath the outermost plane of the face of RuAl", "r²SCAN": {"site_without_the_guest": {"neighbours": "6 Ru at a mean 2.57 Å and 4 Al at a mean 2.96 Å"}, "guest_to_neighbours_A": {"Ru": [2.38, 2.39, 2.44, 2.45, 2.46, 2.47], "Al": [2.97, 2.98, 3.11, 3.12]}, "largest_move_of_the_host_A": 0.15, "guest_Bader_charge_e": -0.63, "guest_Hirshfeld_moment_muB": 0.0, "change_in_work_function_eV": -0.05, "segregation_energy_eV": -1.41}, "PBEsol": {"guest_Hirshfeld_moment_muB": 0.0}, "RPBE": {"guest_Hirshfeld_moment_muB": 0.0}, "change_in_work_of_separation_eV_per_guest": {"r²SCAN": -0.22, "PBEsol": -0.14, "RPBE": -0.26}, "at_this_coverage": {"r²SCAN": {"J_m2": -0.02, "percent_of_the_clean_work": -0.5}}, "agreement": "The methods agree on the sign. In r²SCAN, PBEsol and RPBE it lowers the work of this parting, which isn't the easiest. They span 0.12 eV, or 46% of the largest."}, "with_the_guest_on_the_face_of_the_other_material": {"form": "1.7 Å beyond the outermost plane of the face of TiN, with one Al site left empty on the other face", "r²SCAN": {"site_without_the_guest": {"neighbours": "6 Ru at a mean 2.57 Å and 4 Al at a mean 2.96 Å"}, "guest_to_neighbours_A": {"Ti": [2.42, 2.42, 2.43], "N": [3.29, 3.33, 3.34]}, "largest_move_of_the_host_A": 0.22, "guest_Bader_charge_e": -1.22, "guest_Hirshfeld_moment_muB": 0.1, "change_in_work_function_eV": 0.07, "segregation_energy_eV": -2.05}, "PBEsol": {"guest_Hirshfeld_moment_muB": 0.04}, "RPBE": {"guest_Hirshfeld_moment_muB": 0.07}, "change_in_work_of_separation_eV_per_guest": {"r²SCAN": -0.86, "PBEsol": -0.08, "RPBE": -0.8}, "at_this_coverage": {"r²SCAN": {"J_m2": -0.08, "percent_of_the_clean_work": -1.8}}, "agreement": "The methods agree on the sign. In r²SCAN, PBEsol and RPBE it lowers the work of separation of the interface. They span 0.78 eV, or 91% of the largest."}, "notes_on_the_results": {"doubts": ["In r²SCAN, PBEsol and RPBE, on the faces, the cell without the guest is magnetic, and the guest can change its moments.", "The clean RuAl parts more easily within itself, so this isn't where the joint would break, and its own atoms may also gain by staying on the other face."]}}, "structure": {"about": "The lowest form at the interface, relaxed in r²SCAN, in Å, from the guest outwards. The interface is normal to z.", "cell": [[-2.983, 8.436, 0.0], [-17.896, -4.218, 0.0], [0.049, 0.296, 22.402]], "atoms": "S 0.00 0.00 0.00; Ru -1.43 -0.05 -1.79; Ru 1.42 0.03 -1.80; Ti 0.02 0.00 2.39; Ru 1.22 2.09 0.32; Ru -1.25 -2.11 0.30; Ru 1.54 -1.93 0.38; Ru -1.59 1.93 0.41; Al -0.04 2.18 -1.96; Al 0.04 -2.20 -1.97; Al 3.01 0.14 0.12; Al -3.03 -0.17 0.13; Ti -0.91 2.80 2.57; Ti 0.98 -2.82 2.56; Ti -2.07 -2.21 2.53; Ti 2.12 2.20 2.54; Al 0.00 -0.02 -4.01; Ti -2.98 0.67 2.64; N -0.34 -1.67 3.69; Al -2.98 2.06 -1.85; Al 2.92 2.15 -1.84; Al 2.98 -2.08 -1.83; Ti 3.04 -0.69 2.63; N 1.70 0.51 3.68; N -1.28 1.13 3.71; Al -2.92 -2.18 -1.85; Al 0.08 -4.27 0.16; Al -0.11 4.27 0.19; Ru 1.49 2.09 -3.97; Ru -1.51 2.07 -3.98; Ru 1.51 -2.11 -3.97; Ru -1.49 -2.13 -3.98; Ru -4.44 -0.08 -1.87; Ru 4.45 0.05 -1.85; Ru 1.46 4.25 -1.83; Ru 4.29 2.22 0.44; Ru 1.49 -4.23 -1.86; Ru -4.29 -2.29 0.42; Ru -1.46 -4.28 -1.85; Ru 4.44 -2.01 0.49; Ru -4.45 2.00 0.45; Al 2.98 0.00 -3.98; Al -2.97 -0.03 -4.01; N 0.75 3.30 3.74; N -3.33 -1.05 3.73; Al 2.81 4.27 0.25; N 2.69 -2.32 3.73; Ti 0.39 1.62 4.88; Al -2.83 -4.33 0.20; Ti -1.63 -0.55 4.90; Ti 1.34 -1.16 4.91; Al 0.00 4.20 -4.00; Ti -3.97 3.40 2.59; Al 0.01 -4.24 -4.01; N -2.33 -3.89 3.71; N -2.28 3.92 3.72; Ti -5.01 -1.62 2.60; Al -5.90 -0.16 0.20; Ti 4.04 -3.44 2.58; Ti 5.09 1.60 2.63; Al 5.94 0.13 0.24; N 3.73 2.72 3.79; Ti -0.66 -3.37 4.89; N -4.29 1.75 3.78; N 4.68 -0.10 3.75; Ti -2.62 2.27 4.94; Ti 3.37 1.05 4.95; N 0.02 -0.02 6.15; Ru 4.46 -2.11 -3.90; Ru 1.50 -0.03 -6.11; Ru -1.49 -0.02 -6.12; Ru 4.47 2.11 -3.90; Ru -4.46 2.07 -3.93; Ru -4.46 -2.15 -3.92; Ru 4.42 4.25 -1.79; Al 0.01 2.08 -6.08; Ru -4.42 -4.30 -1.82; Al 0.00 -2.13 -6.10; Al 2.97 4.21 -3.94; Al -5.92 2.03 -1.78; Al 5.94 -2.07 -1.74; Al -2.96 -4.25 -3.97; Al 5.93 2.14 -1.75; Ti -4.04 -4.42 2.65; Al -5.92 -2.19 -1.77; Ti 4.08 4.39 2.67; Ti -5.97 1.29 2.60; Ti 6.00 -1.30 2.60; Ti -0.64 4.47 4.93; Ti -3.63 -2.75 4.94; Ti 2.36 3.86 4.97; Ti -4.64 0.07 4.96; Ti 4.35 -1.78 4.96; N -0.97 2.78 6.17; N -1.95 -2.23 6.17; N 1.02 -2.83 6.16; N 2.01 2.18 6.18; N -2.95 0.58 6.18; N 3.00 -0.62 6.18; Al 3.00 2.08 -6.04; Al -2.99 -2.12 -6.07; Al 2.99 -2.14 -6.06; Al -2.99 2.09 -6.09; Al 5.97 0.00 -3.92; Al -5.96 -0.04 -3.95; Al 5.85 4.28 0.24; Al -5.82 -4.37 0.24; N -5.34 -3.28 3.76; N -6.31 -0.44 3.76; N 5.69 -2.92 3.77; Ru 1.50 4.18 -6.08; Ru 4.48 -0.03 -6.06; Ru -4.48 0.00 -6.09; Ru -1.49 -4.22 -6.11; Ti -0.29 -1.69 7.39; Ru 1.50 -4.25 -6.12; Ti -1.29 1.11 7.44; Ti 1.67 0.53 7.43; Ru -7.43 -0.06 -1.80; Ru 7.45 0.02 -1.76; Ru -7.39 1.95 0.47; Ru -7.35 -2.21 0.52; Ru 7.41 -2.04 0.49; Ru 7.43 2.19 0.52; N 6.70 2.13 3.83; Ti -5.60 2.89 4.96; Ti 5.35 3.27 5.01; Ti 6.31 0.44 4.99; N -3.95 3.40 6.19; N -4.95 -1.62 6.21; N 4.00 -3.43 6.19; Ti 0.66 3.33 7.40; N 5.00 1.59 6.23; Ti -3.28 -1.10 7.42; Ti 2.69 -2.29 7.42; Al 0.02 -0.04 -8.25; Al 5.96 4.21 -3.89; Al -5.95 -4.24 -3.91; Ti -7.92 -1.02 2.61; Ti 7.05 3.79 2.65; Ti -7.03 -3.83 2.63; N 5.69 4.94 3.79; Ti 7.97 0.96 2.64; Ti -6.61 -2.15 4.97; N -7.29 2.36 3.81; N 7.64 -0.70 3.82; Ru 1.54 2.04 -8.19; Ru -1.47 2.08 -8.20; Ru 4.49 4.19 -6.01; N -3.95 -4.43 6.21; Ru -1.52 -2.11 -8.21; N 4.00 4.41 6.23; Ru -4.48 -4.22 -6.05; Ru 1.50 -2.16 -8.22; Ru -7.43 2.08 -3.88; Ru 7.45 -2.11 -3.85; Ru 7.46 2.10 -3.86; Ru -7.45 -2.14 -3.87; N -5.94 1.19 6.21; Al 5.95 -2.14 -5.96; Ti -2.30 3.93 7.41; Al 5.97 2.08 -5.99; Ti -2.28 -3.91 7.45; Ti 3.65 2.73 7.44; Al -5.97 -2.11 -6.00; Al -5.96 2.11 -6.02; N 5.99 -1.22 6.23; Ru 7.44 4.21 -1.78; Ru -7.43 -4.26 -1.77; Ti -4.27 1.69 7.45; Al -3.00 0.02 -8.23; N -1.61 -0.57 8.60; Al 3.01 -0.07 -8.23; N 1.36 -1.14 8.60; N 0.33 1.65 8.63; Ti 4.65 -0.07 7.47; Al -8.96 -0.03 0.22; Ti -5.62 -4.95 5.00; Al 9.01 -0.03 0.27; Ti -7.61 0.69 4.97; Ti 7.33 -2.37 4.98; Al 0.04 4.15 -8.24; Al -0.01 -4.23 -8.25; N -0.62 -3.38 8.62; N -2.63 2.23 8.64; Al -8.92 2.06 -1.74; N 3.31 1.08 8.65; Al 8.93 -2.10 -1.73; Al -8.94 -2.13 -1.72; Ti -8.95 1.85 2.57; N -8.28 -2.68 3.80; Ti 8.96 -1.83 2.58; Ru 4.51 2.05 -8.15; Ru -4.51 -2.07 -8.16; Ru 4.50 -2.19 -8.14; Ru 7.45 -0.02 -6.00; Ru -4.50 2.13 -8.19; Ru -7.45 0.00 -6.04; Al 3.04 4.14 -8.15; Al -3.02 -4.18 -8.21; N -0.68 4.46 8.59; N 2.28 3.87 8.62; Ti -5.26 -3.31 7.48; Al -8.93 -0.02 -3.90; Al 8.95 -0.01 -3.88; N -4.59 0.02 8.61; N -3.56 -2.78 8.66; Ti -6.28 -0.51 7.46; Ru 7.47 6.29 0.48; Ti 5.64 -2.89 7.47; N 4.31 -1.75 8.67; Ti 0.04 -0.01 9.84; N -7.29 -5.49 3.82; N -9.25 0.15 3.78; Ti 8.32 2.66 5.01; N -6.94 -3.82 6.24; Al 5.97 -0.05 -8.14; N 6.98 3.81 6.25; N -7.93 -1.02 6.23; Al -6.00 0.04 -8.20; Ti 1.93 2.20 9.75; N 7.98 0.99 6.26; Ti -1.86 -2.23 9.79; Ti -1.03 2.81 9.77; Ti 1.03 -2.81 9.78; Ti 6.65 2.12 7.49; Ti 3.00 -0.55 9.81; Ti -2.93 0.52 9.85; Ti 7.31 5.48 4.98; Al 0.13 2.02 -10.23; Ru -7.46 -4.22 -5.99; Ru 7.47 4.20 -6.00; Al -0.05 -2.12 -10.25; Ru -7.45 -6.34 -3.84; Ti 9.28 -0.15 5.02; Ru -1.50 0.00 -10.46; Ru 1.54 -0.11 -10.48; Ti 5.63 4.96 7.51; Ti -7.24 2.31 7.47; N 5.27 3.28 8.67; N -5.57 2.82 8.66; Ti 7.65 -0.68 7.49; N 6.31 0.48 8.69; Al -2.97 2.10 -10.21; Al -3.13 -2.01 -10.23; Al 3.15 2.00 -10.23; Al 3.02 -2.27 -10.22; Al 6.02 4.18 -8.08; Al -8.93 2.10 -5.94; Al -6.01 -4.18 -8.12; Al 8.95 -2.13 -5.91; Al -8.95 -2.12 -5.97; Ti -4.85 -1.64 9.77; N -8.93 1.80 6.24; N 8.97 -1.82 6.26; Ti 3.91 -3.44 9.79; Ti -3.96 3.39 9.81; N -6.57 -2.17 8.71; Ti 4.95 1.60 9.85; Ru 7.47 -2.17 -8.01; Ru 7.46 2.08 -8.10; Ru -7.48 -2.09 -8.11; Ru -7.48 2.15 -8.11; Ru 1.69 4.10 -10.42; Ru -4.54 0.12 -10.45; Ru -1.59 -4.15 -10.50; Ru 4.52 -0.16 -10.48; Ti -3.88 -4.44 9.82; N -5.56 -5.01 8.68; Ru 1.52 -4.33 -10.51; Ti 3.89 4.39 9.86; Ti -8.24 -2.69 7.52; Ti -5.91 1.09 9.82; N -7.59 0.63 8.64; Ti 5.95 -1.15 9.81; N 7.28 -2.35 8.72; Ti -7.25 -5.51 7.50; Ti -9.27 0.12 7.49; Al 6.07 -2.29 -10.06; Al 6.08 2.02 -10.16; Al 8.91 -0.01 -8.07; Al -6.11 -2.03 -10.18; Al -6.04 2.23 -10.18; Al -8.94 0.01 -8.13; Ru 4.71 4.13 -10.33; Ru -4.67 -4.10 -10.40; N 8.30 2.68 8.71; Ti -6.82 -3.84 9.88; N 7.30 5.46 8.70; Ru -7.45 -6.32 -8.01; Ti 6.92 3.80 9.86; Ti -7.92 -1.02 9.83; Ru 7.39 -0.16 -10.36; Ti 8.02 0.97 9.87; N 9.34 -0.16 8.72; Ru -7.47 0.09 -10.43; Ti -8.89 1.72 9.80; Ti 8.96 -1.84 9.84; Ru -7.66 -4.20 -10.30; Ru 7.58 4.30 -10.38; Al 8.97 -2.15 -9.93; Al -9.01 2.23 -10.05; Al -9.01 -2.10 -10.13"}, "run_times": ["relaxations with the learned potential PET-MAD, which propose the guest's sites, 3 runs (128 to 303 atoms): 39 to 937 s each on 16 vCPUs (AMD EPYC, Intel Xeon).", "r²SCAN relaxation, 2 runs (128 atoms): 128 to 152 s each on 8 vCPUs (AMD EPYC).", "r²SCAN single point, with a search for lower electronic states, in the DFT code, 10 runs (128 to 303 atoms): 35 to 246 s each on one H200.", "PBEsol stresses of the perfect crystal, for its lattice, in the DFT code (2 atoms): 5 s on 16 vCPUs (AMD EPYC).", "PBEsol single point, with a search for lower electronic states, in the DFT code (128 atoms): 131 s on 16 vCPUs (AMD EPYC).", "PBEsol single point, with a search for lower electronic states, in the DFT code, 6 runs (128 to 303 atoms): 22 to 85 s each on one H200.", "RPBE stresses of the perfect crystal, for its lattice, in the DFT code (2 atoms): 5 s on 16 vCPUs (AMD EPYC).", "RPBE single point, with a search for lower electronic states, in the DFT code (128 atoms): 193 s on 16 vCPUs (AMD EPYC).", "RPBE single point, with a search for lower electronic states, in the DFT code, 3 runs (128 to 303 atoms): 24 to 60 s each on one H100.", "r²SCAN relaxation, 6 runs (303 atoms): 16 to 104 s each on one H200.", "r²SCAN relaxation, 8 runs (303 atoms): 486 to 902 s each on 16 vCPUs (AMD EPYC, Intel Xeon).", "r²SCAN single point, with a search for lower electronic states, in the DFT code, 3 runs (303 atoms): 1,265 to 1,718 s each on 32 vCPUs (AMD EPYC).", "RPBE single point, with a search for lower electronic states, in the DFT code, 3 runs (303 atoms): 40 to 74 s each on one H200.", "r²SCAN single point, with a search for lower electronic states, in the DFT code (303 atoms): 256 s on one H100."]}